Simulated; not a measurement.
{"formula": "BaSrAsBr", "space_group": "R3m", "property": "refractive index and optical absorption", "method": {"name": "r²SCAN+rVV10 by independent particles, moved to HSE06's gap, without excitons, local fields, phonons or spin–orbit coupling", "program": "dft", "known_error": "In our tests on 54 crystals with direct gaps over 1.2 eV, it missed the refractive index measured below the gap by 3% on average, while Abbe numbers were about a quarter too high, and absorption near the edge was often only half the measured."}, "notes": ["The onsets share the error of HSE06's gap. In our tests on 150 semiconductors to which it gave 1 to 4 eV, HSE06 missed the measured gap by 0.3 eV on average, and was up to about 1 eV too narrow in ionic ones.", "Coordinates of k are in the reciprocal axes of the conventional cell.", "The remaining notes are on the crystal's structure and ground state.", "The gap in r²SCAN+rVV10 is typically 20 to 30% too narrow, by our tests."], "caution": "Some of these results are doubtful; see the notes after them.", "structure": {"cell": {"a": 4.64, "c": 22.678}, "sites": [["Ba", "3a", 0, 0, 0], ["Sr", "3a", 0, 0, 0.4782], ["As", "3a", 0, 0, 0.7435], ["Br", "3a", 0, 0, 0.2346]], "relaxed_in": "r²SCAN+rVV10", "starting_structure": "a calculated one from the Alexandria database"}, "values": {"refractive_index_at_long_wavelengths": 2.35, "electronic_permittivity": 5.5, "refractive_index_at_589_nm": 2.81, "refractive_index_at_589_nm_by_polarisation": {"across c": 2.86, "along c": 2.69}, "birefringence_at_long_wavelengths": 0.026, "birefringence_at_589_nm": 0.168, "abbe_number": null, "onset_of_direct_absorption_at_1_per_μm_eV": 2.01, "onset_above_band_gap_eV": 0.09, "onset_of_direct_absorption_at_10_per_μm_eV": 2.41, "direct_absorption_at_589_nm_per_μm": 3.3, "efficiency_of_an_ideal_solar_cell_0.5_μm_thick_by_direct_absorption_percent": 21.1}, "ground_state": {"method": "r²SCAN+rVV10", "program": "dft", "energy_above_hull_meV_per_atom": 7, "magnetic_order": "none"}, "notes_on_the_results": {"notes": ["Every transition is moved up by 0.44 eV, which makes the least direct gap 2.00 eV, as in HSE06. The band gap in HSE06 is 1.92 eV, and without phonons nothing is absorbed between the two.", "The transition across r²SCAN+rVV10's least direct gap, at the zone-boundary point k = (0, 0.5, 1), is weak: its Kane energy 2|p|²/m is 0.55 eV, as a mean over polarisations (0.82 across c and 0.00 along c). The first transition at that point whose mean Kane energy is 1 eV or more lies 2.95 eV higher.", "Some polarisation reaches 1 per μm at 2.00 eV, and at 2.19 eV all of them do, a spread of 0.19 eV. By axis, it is first reached at 2.00 eV across c and 2.19 eV along c.", "Up to 9 eV, the mean ε₂, smoothed by 0.1 eV, has 6 peaks, of which the lowest in energy and the most prominent are 4.0 at 3.0 eV, 6.1 at 4.1 eV, 5.8 at 5.8 eV and 5.8 at 6.9 eV.", "Light of 589 nm lies above the direct gap, so the index there is the real part of a complex one, which we haven't tested and which can change fast with the wavelength. The mean index rises by 0.1401 from 656 to 486 nm, for an Abbe number of 12.9, which doesn't count, since the crystal absorbs at or near those wavelengths.", "Sunlight (AM1.5G) offers 16.6 mA/cm² above the band gap of 1.92 eV, of which a film 500 nm thick on a mirror, with no reflection at its front, absorbs 14.2 by direct transitions. With only the radiative loss of a perfect absorber with that gap, a film's efficiency would be 21.1%.", "Spin–orbit coupling, which is left out, narrows the band gap by 0.07 eV, and may move the onsets by as much."]}, "run_times": {"this_property": ["HSE06 single point with band energies (4 atoms, 64 k-points, bands at 3 k-points): 9 s on 16 vCPUs (Intel Xeon).", "r²SCAN+rVV10 single point with independent-particle optics (4 atoms, 108 k-points, 56 bands, k·p interpolation between the k-points): 12 s on 4 vCPUs (AMD EPYC).", "r²SCAN+rVV10 single point with independent-particle optics (4 atoms, 108 k-points, 1 k-point for the optics, 19 empty bands): 11 s on 4 vCPUs (AMD EPYC).", "Together these used 3.9 vCPU-minutes."]}}